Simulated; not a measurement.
{"formula": "Na2SrMg(PO4)2", "space_group": "C2/c", "property": "large polarons", "method": {"name": "r²SCAN, by Fröhlich's model and Feynman's solution of it, from the band masses, the Born charges and the vibrations at Γ", "program": "dft", "known_error": "In our tests on six simple semiconductors and halides, the electrons' coupling lay within 20% of the value that follows from measurements in five (listed by Devreese, arXiv:cond-mat/0004497) and was half of it in CuCl (whose measured phonon we took from memory), and holes, edges of d or f bands and compounds of Pb, Bi or Po weren't tested."}, "notes": ["Masses are in electron masses, at the polar phonons' energy from each band edge, and α is the Fröhlich coupling. The model leaves out short-range forces, which can trap a carrier whatever its α.", "Here k is in the reciprocal vectors of the cell that is given.", "The remaining notes are on the crystal's structure and ground state.", "The gap in r²SCAN is typically 20 to 30% too narrow, by our tests."], "values": {"electron_frohlich_coupling": 3.08, "electron_polaron_binding_meV": 179, "electron_polaron_mass_m_e": 0.92, "hole_frohlich_coupling": null, "hole_polaron_binding_meV": null, "hole_polaron_mass_m_e": null, "mean_longitudinal_polar_phonon_meV": 56}, "structure": {"cell": {"a": 9.068, "b": 5.297, "c": 13.475, "beta": 89.94}, "sites": [["Na", "8f", 0.1674, 0.4767, 0.4111], ["Sr", "4e", 0, 0.9408, 0.25], ["Mg", "4a", 0, 0, 0], ["P", "8f", 0.1672, 0.4798, 0.1328], ["O", "8f", 0.0711, 0.2464, 0.1093], ["O", "8f", 0.1012, 0.2878, 0.5788], ["O", "8f", 0.1726, 0.4674, 0.7437], ["O", "8f", 0.1764, 0.065, 0.909]], "relaxed_in": "r²SCAN", "starting_structure": "a calculated one from the Open Quantum Materials Database"}, "ground_state": {"method": "r²SCAN", "program": "dft", "energy_above_hull_meV_per_atom": 0, "magnetic_order": "none"}, "notes_on_the_results": {"notes": ["ε∞ is 2.62 and ε₀ is 9.21, and 1/ε∞ − 1/ε₀, as a mean over directions, is 0.271. The longitudinal polar modes that screen most lie between 25 and 143 meV. One mean stands for them only roughly.", "Electrons, at Γ: the conductivity mass is 0.48, and α uses ⟨√m⟩² = 0.47. Summed over the polar modes, α is 3.08, and with a mean phonon of 56 meV the length √(ħ/2mω) is 12.0 Å. The polaron is bound by 179 meV, and its mass is 0.92.", "Holes, at Γ: the conductivity mass is 6.6, and α uses ⟨√m⟩² = 8.2. Summed over the polar modes, α is 12.98, and with a mean phonon of 55 meV the length √(ħ/2mω) is 2.9 Å. The polaron is bound by 1140 meV, and its mass is 4100. With the band's anisotropy, the coupling adds to the polaron's mass, to first order, as α = 16.18 would in a round band. By direction and band, the masses run from about 3.0 to 53 or more, so one mass stands for them only roughly. The polaron's binding and mass are unsure, since so strongly coupled a carrier may well trap itself and hop, which a large polaron's model doesn't describe. The conductivity mass and the polaron's mass are unsure, since they depend on how the band is interpolated and averaged between the calculated directions. None of these numbers for the holes counts as a value, since in r²SCAN another valley at a point near k = (0.5, 0, 0.44), or a flat stretch of the band, lies within 0.05 eV of their edge, and the model leaves that out.", "Each band within 0.12 eV of an edge is calculated out to 0.4 Å⁻¹ from it, and interpolated smoothly between the calculated directions. The conductivity mass is from the carriers' mean squared speed in those bands, by Boltzmann's weights. Their kT is set to two fifths of the phonons' energy, so that a parabolic band's current would be carried at that energy.", "For the coupling and the range of masses, a band is taken as a parabola in each direction, which understates α and the polaron's mass where it flattens further out. Where it doesn't reach the phonons' energy, the parabola is fitted where it comes nearest to that, and is rough. In the coupling, a split-off band counts by its Boltzmann factor at 300 K, or is left out if it's over 0.04 eV away and flat in some direction. A polaron's mass is the conductivity mass times the factor that Feynman's whole solution gives for the ellipsoid that best fits its band."]}, "run_times": {"this_property": ["r²SCAN DFPT Γ-point phonons, permittivity and Born charges with their ground state (28 atoms, 32 k-points, further k-points of its own for the field's response): 70 s on 16 vCPUs (AMD EPYC).", "r²SCAN single point with band energies, 3 runs (28 atoms, 32 k-points): from 12 s to 13 s (both of those: bands at 58 k-points) on 16 vCPUs, summing to 38 s.", "r²SCAN single point with band energies (28 atoms, 32 k-points, bands at 10 k-points): 16 s on 4 vCPUs (AMD EPYC).", "Together these used 30 vCPU-minutes."]}}